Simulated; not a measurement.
{"subject": "Segregation of P to the coincidence interface of Ir(111) with β-Si3N4(0001)", "series": ["Guests at the coincidence interface of Ir(111) with β-Si3N4(0001), in which the guest changes", "P at the interfaces of Ir (fcc), in which the other material or the faces that meet changes"], "method": "Plane-wave PAW r²SCAN, at a cutoff of 570 eV, with no spin–orbit coupling, zero-point energy or entropy. The periodic cell has 293 sites and one guest for every 1.60 nm² of the interface, 13.6 Å from its images. Its size is fixed, and its second interface, whose atoms are held, is 10.9 Å away across the Ir. The learned potential PET-MAD proposed forms at the interface from 148 starts. r²SCAN relaxed 8 of those forms, mostly the likeliest to be lowest. The perfect crystal, in a cell of 108 sites, was searched likewise. The starts had the guest both on sites and in holes, and an atom that it replaces goes to the perfect crystal. One of the forms at the interface came instead from our search for this guest's hops. A guest beside a vacancy wasn't tried, and a large one may lie lower there. Nor was it tried on the sites of the Si3N4 or inside that, where it may lie lower. Relaxations ran to 0.015 eV/Å, looser than the program's default, on 2 k-points with a Gaussian smearing of 0.25 eV. Each energy is a single point on 16 k-points, at a smearing of 0.15 eV, with a search for lower electronic states, extrapolated to no smearing. In those the program solves a few k-points and interpolates to the rest, which isn't its default, and the search's trials take a coarser mesh. The other cells' meshes are about as dense. The other methods are such single points on r²SCAN's lowest structures, scaled to their own volume of Ir: PBEsol (480 eV, lengths × 0.9959) and RPBE (480 eV, lengths × 1.011). Neighbours are an element's atoms up to 1.25 times as far as its nearest. A segregation energy is a form's energy less that of the guest's lowest form in the perfect crystal, so a negative one means that the interface binds it. Whether the guest would dissolve or precipitate isn't tested.", "known_errors": "In our tests on 6 cases at interfaces, twice the area moved the lowest segregation energy by 0.04 eV on average (8% of the mean size, and at most 0.11 eV), and the change in the work of separation by 0.07 eV on average (8% of the mean size, and at most 0.18 eV). Harder searches on other potentials found a form over 0.05 eV lower, in the bulk or at the interface, in none of 20 random cases, and on the faces in 4 of 20. None of those tests had a compound wire or SiO2. ", "lab_check": "Too few measurements could be compared to pass or fail our segregation energies at interfaces. Against the only one, a loosely measured enthalpy at Al's interface with Al₂O₃, r²SCAN bound the guest too weakly, by 57% of the measured size.", "clean_interface": {"method": "r²SCAN", "surface_cells_of_wire_and_partner": [25, 3], "angle_between_their_shortest_lattice_vectors_deg": 30.0, "wire_strain_percent": 0, "partner_principal_strains_percent": [3.2, 3.2], "wire_thickness_A": 10.9, "partner_thickness_A": 12.0, "wire_atoms_in_a_full_layer": 25, "wire_atoms_added_at_the_interface": 0, "wires_outer_layers": [{"atoms": 25, "spacing_from_the_partners_first_layer_A": 2.03}], "pairs_across_the_interface": {"Ir-N": {"shortest_A": 2.04, "within_2.54_A": {"pairs_per_nm2": 9.4, "mean_A": 2.15}}, "Ir-Si": {"shortest_A": 2.26, "within_3.02_A": {"pairs_per_nm2": 13.7, "mean_A": 2.55}}}, "work_of_separation_J_m2": 2.36, "work_of_parting_one_layer_within_the_wire_J_m2": 4.24, "found_by": "learned potentials' searches over translations and the number of the wire's atoms, with the lowest forms relaxed in r²SCAN. The orientation and termination were chosen, and the interface was kept sharp."}, "doubts": ["Some of these results are doubtful; see the notes after them."], "in_the_perfect_crystal": [{"form": "in place of Ir", "r²SCAN": {"site_without_the_guest": {"neighbours": "12 Ir at a mean 2.72 Å", "Voronoi_volume_A3": 14.2}, "guest_off_that_site_A": 0.43, "guest_to_neighbours_A": {"Ir": [2.42, 2.43, 2.44, 2.45, 2.72, 2.74, 2.75, 2.76]}, "guest_Voronoi_volume_A3": 14.0, "largest_move_of_the_host_A": 0.03, "guest_Bader_charge_e": 0.17}}, {"form": "interstitial", "r²SCAN": {"nearest_site_of_the_clean_cell_A": 1.92, "guest_to_neighbours_A": {"Ir": [2.18, 2.18, 2.18, 2.18, 2.18, 2.18]}, "guest_Voronoi_volume_A3": 10.3, "largest_move_of_the_host_A": 0.26, "guest_Bader_charge_e": 0.82, "above_the_lowest_eV": 1.87}}], "at_the_interface": [{"form": "interstitial, 0.6 Å from the plane, towards the Si3N4", "such_places_per_nm2": 0.62, "r²SCAN": {"nearest_site_of_the_clean_cell_A": 1.83, "guest_to_neighbours_A": {"N": [1.64, 1.68], "Ir": [2.17, 2.29]}, "guest_Voronoi_volume_A3": 11.4, "largest_move_of_the_host_A": 1.12, "guest_Bader_charge_e": 1.99, "segregation_energy_eV": -2.35}}, {"form": "interstitial, 0.6 Å from the plane, towards the Si3N4", "such_places_per_nm2": 0.62, "r²SCAN": {"nearest_site_of_the_clean_cell_A": 2.16, "guest_to_neighbours_A": {"Ir": [2.24, 2.3, 2.34], "Si": [2.6, 2.76, 2.8], "N": [2.75, 2.79, 2.88, 3.08, 3.1, 3.17]}, "guest_Voronoi_volume_A3": 15.0, "largest_move_of_the_host_A": 0.11, "guest_Bader_charge_e": 0.22, "segregation_energy_eV": -2.28}}, {"form": "in place of Ir, 0.3 Å from the plane", "such_places_per_nm2": 0.62, "r²SCAN": {"site_without_the_guest": {"neighbours": "1 N at a mean 2.13 Å and 9 Ir at a mean 2.76 Å", "Voronoi_volume_A3": 15.1}, "guest_off_that_site_A": 0.72, "guest_to_neighbours_A": {"N": [1.68]}, "guest_Voronoi_volume_A3": 14.2, "largest_move_of_the_host_A": 0.77, "guest_Bader_charge_e": 1.0, "segregation_energy_eV": -2.14}}, {"form": "in place of Ir, 1.1 Å from the plane", "such_places_per_nm2": 0.62, "r²SCAN": {"site_without_the_guest": {"neighbours": "9 Ir at a mean 2.69 Å, 4 N at a mean 3.37 Å and 5 Si at a mean 3.89 Å", "Voronoi_volume_A3": 16.2}, "guest_off_that_site_A": 0.41, "guest_to_neighbours_A": {"Ir": [2.33, 2.37, 2.38, 2.53, 2.55, 2.58, 2.72]}, "guest_Voronoi_volume_A3": 15.2, "largest_move_of_the_host_A": 0.34, "guest_Bader_charge_e": 0.19, "segregation_energy_eV": -2.08}}, {"form": "in place of Ir, 1.1 Å from the plane (the roomiest site)", "such_places_per_nm2": 0.62, "r²SCAN": {"site_without_the_guest": {"neighbours": "9 Ir at a mean 2.67 Å, 3 N at a mean 3.32 Å and 2 Si at a mean 3.48 Å", "Voronoi_volume_A3": 16.7}, "guest_to_neighbours_A": {"Ir": [2.34, 2.4, 2.4, 2.45, 2.59, 2.65, 2.76, 2.92]}, "guest_Voronoi_volume_A3": 15.6, "largest_move_of_the_host_A": 0.49, "guest_Bader_charge_e": 0.16, "segregation_energy_eV": -2.07}}, {"form": "in place of Ir, 1.1 Å from the plane", "such_places_per_nm2": 0.62, "r²SCAN": {"site_without_the_guest": {"neighbours": "9 Ir at a mean 2.69 Å and 4 N at a mean 3.49 Å", "Voronoi_volume_A3": 16.5}, "guest_off_that_site_A": 0.45, "guest_to_neighbours_A": {"Ir": [2.32, 2.4, 2.44, 2.44, 2.46, 2.72, 2.76]}, "guest_Voronoi_volume_A3": 15.6, "largest_move_of_the_host_A": 0.29, "guest_Bader_charge_e": 0.16, "segregation_energy_eV": -2.05}}], "lowest_form": {"segregation_energy_eV": {"r²SCAN": -2.35, "PBEsol": -2.22, "RPBE": -2.07}, "agreement": "The methods agree on the sign. In r²SCAN, PBEsol and RPBE the interface binds the guest. They span 0.28 eV, or 12% of the largest."}, "cohesion": {"method": "The cell is parted between its two materials by 13 Å of vacuum, with a dipole correction, and relaxed. The change in the work of separation is the guest's energy on the faces less that in its lowest form at the interface (Rice and Wang's measure), so a positive one strengthens it and a negative one embrittles it. This is ideal brittle parting, with no plasticity, and it matters only as far as the guest gathers there. r²SCAN relaxed 5 of the potential's forms on the faces. The two materials stay joined at the cell's second interface.", "lab_check": "This sort missed its lab check, of the sign of a guest's effect on adhesion. With the guest in the lowest form that counted on either face, r²SCAN (in some cases r²SCAN+rVV10) had the right sign in 12 of 13 cases where it lowers a measured adhesion, and in 6 of 11 where it raises one (3 of 11 before we found values on oxides' faces unsound, and stopped counting them). With the guest kept on the wire's face those were 9 of 13 and 9 of 11. Most of the measurements are loose, and a bare face can be far more reactive than a real one.", "doubts": ["Some of these results are doubtful; see the notes after them."], "with_the_guest_on_the_face_of_the_wire": {"form": "added, 1.7 Å beyond the outermost plane of the face of Ir", "r²SCAN": {"guest_to_neighbours_A": {"Ir": [2.3, 2.3, 2.3]}, "largest_move_of_the_host_A": 0.1, "guest_Bader_charge_e": 0.21, "change_in_work_function_eV": -0.03, "segregation_energy_eV": -3.62}, "at_this_coverage": {"r²SCAN": {"J_m2": -0.13, "percent_of_the_clean_work": -5.4}}}, "with_the_guest_on_the_face_of_the_other_material": {"form": "added, 0.9 Å beyond the outermost plane of the face of Si3N4", "r²SCAN": {"guest_to_neighbours_A": {"N": [1.68], "Si": [2.27]}, "largest_move_of_the_host_A": 0.45, "guest_Bader_charge_e": 0.52, "change_in_work_function_eV": -0.1, "segregation_energy_eV": -1.42}, "at_this_coverage": {"r²SCAN": {"J_m2": 0.09, "percent_of_the_clean_work": 3.9}}}, "notes_on_the_results": {"doubts": ["So its faces are metastable, and the value of a guest that disturbs them is unsure by up to about 0.8 eV.", "The bare Si3N4 is rough and soft. "]}}, "structure": {"about": "The lowest form at the interface, relaxed in r²SCAN, in Å, from the guest outwards. The interface is normal to z.", "cell": [[13.593, 0.0, 0.0], [-6.797, 11.772, 0.0], [-0.662, -0.207, 22.904]], "atoms": "P 0.00 0.00 0.00; N 1.05 -1.13 0.55; N -1.22 1.07 0.43; Ir 0.62 0.96 -1.84; Ir -0.88 -1.38 -1.60; Si -1.87 -1.72 0.53; N -1.48 -0.87 2.01; Ir 1.86 -1.48 -1.52; Ir -2.10 1.05 -1.58; Si -2.03 0.81 1.91; Si 1.97 -1.65 1.89; Ir 3.20 0.89 -1.37; N 3.14 -0.33 1.94; Ir -0.69 3.28 -1.70; N 0.62 3.28 1.74; Si -0.80 -1.65 3.37; N 0.98 -1.68 3.32; N 3.02 2.53 -0.03; N -1.43 1.75 3.25; N -1.85 -3.47 0.48; Ir 0.57 -0.64 -3.91; N -3.65 -1.73 0.59; Si 4.08 -0.17 0.50; Ir -3.59 -1.36 -1.59; Ir 0.57 -3.81 -1.57; Ir 1.99 3.27 -1.65; Si -0.11 4.16 0.39; N -3.76 0.77 1.79; Si 2.42 3.08 1.65; Ir -0.79 1.73 -3.91; Ir -2.17 -0.61 -3.81; Si -0.41 3.23 3.19; Si -0.42 -4.53 0.46; Ir -2.10 -3.75 -1.66; N 2.95 -3.12 1.72; Ir 1.97 1.75 -3.93; N 2.84 2.20 3.15; N 0.52 -4.43 1.92; Si -4.41 -0.85 1.91; N -1.56 -3.25 3.31; Si 3.60 0.60 3.30; Ir -0.77 -2.97 -3.85; Ir 3.26 -0.62 -3.69; N -1.25 -0.71 4.77; Ir -3.47 3.32 -1.63; Si -3.69 -3.53 0.40; Ir 4.64 -1.54 -1.54; Si -1.96 0.92 4.71; Ir 1.92 -2.97 -3.81; Ir -4.87 0.97 -1.62; Ir 3.27 -3.78 -1.68; N 5.07 -1.68 0.64; N -1.70 5.11 0.44; Si 2.01 -1.71 4.73; Ir -3.50 1.71 -3.81; N -3.68 3.58 1.87; N -3.97 -1.76 3.34; Si -4.77 2.23 1.78; Si 2.23 -4.77 1.78; Si -3.36 4.49 0.42; N 3.04 -0.25 4.72; Ir 0.61 4.09 -3.84; N 0.57 3.19 4.64; N 5.64 0.73 0.46; Si -0.47 -4.63 3.32; Si -3.33 -3.40 3.31; Si 4.68 -2.85 1.89; Ir 4.64 3.25 -1.34; N -1.46 4.70 3.17; N 0.69 5.79 0.60; N 3.09 4.70 1.69; Ir 0.72 5.66 -1.62; Ir -3.51 -2.97 -3.83; Ir -2.14 4.06 -3.87; Si 2.34 3.04 4.63; N -3.72 0.75 4.70; Ir -0.78 0.14 -6.06; N -4.02 -4.25 1.92; Ir -4.86 -0.61 -3.79; Ir -2.08 5.60 -1.68; Ir 5.94 0.89 -1.69; N -5.79 2.30 0.39; Ir 4.63 1.72 -3.84; N 5.37 0.76 3.27; Ir 1.95 0.16 -6.05; N 2.46 -5.86 0.49; N 3.05 -3.15 4.70; Si -3.24 4.51 3.25; Si -0.75 -1.56 6.21; Ir 0.59 -2.22 -6.05; N 1.02 -1.71 6.17; N -6.14 -0.81 1.94; Ir 3.30 4.08 -3.87; N -1.44 1.78 6.13; Ir 0.56 -5.36 -3.76; Si -4.46 -0.88 4.75; N 5.27 -2.06 3.35; Ir 0.57 2.52 -6.07; N 0.55 -4.63 4.74; Si 6.61 -0.80 0.44; Ir 4.64 -2.98 -3.83; Ir -2.16 -2.19 -6.03; Ir 3.32 5.65 -1.70; Ir -2.12 -5.34 -3.82; Si -0.41 3.23 6.10; Ir -2.17 2.52 -6.07; N -5.76 2.21 3.25; Ir -3.52 0.15 -6.05; N -3.74 3.64 4.69; Si -4.77 2.19 4.70; N 2.83 2.18 6.10; N 2.80 -5.64 3.23; Si 2.33 -4.78 4.69; N -1.47 -3.19 6.21; Ir 5.99 -0.66 -3.83; Ir -6.17 3.27 -1.52; Si 3.57 0.57 6.17; Ir 3.28 -2.19 -6.05; Si 6.38 -0.69 3.33; N 3.06 4.66 4.67; Ir 6.03 -3.82 -1.58; N 5.54 -4.37 1.92; Ir 3.29 -5.36 -3.79; Ir 3.31 2.54 -6.09; Si 4.81 -2.97 4.76; Ir -4.88 4.09 -3.78; N -3.79 -4.24 4.76; Ir -6.23 1.73 -3.80; N -3.97 -1.75 6.17; Ir 4.63 0.16 -6.01; Ir -0.79 -4.57 -6.05; Ir -4.81 5.71 -1.53; Ir 7.37 -1.42 -1.62; Si -0.43 -4.62 6.18; Si -3.24 -3.37 6.19; N -1.23 -0.70 7.63; Ir 1.91 -4.56 -6.02; Ir -0.80 4.88 -6.02; N -1.46 4.67 6.09; Si 5.95 -5.06 0.40; N -6.22 -0.70 4.76; Si -1.96 0.92 7.57; Si -7.53 2.43 0.45; Ir 1.92 4.87 -6.07; Si 2.02 -1.74 7.59; Ir -4.88 -2.18 -6.03; Ir -4.87 2.51 -6.05; N 3.07 -0.31 7.60; N 5.33 0.75 6.19; N 0.58 3.22 7.53; Si -3.23 4.49 6.13; Ir -3.50 -4.53 -6.03; Ir 0.57 0.93 -8.24; Ir -0.79 -1.42 -8.22; N 5.34 -2.12 6.19; Si 2.34 3.03 7.56; Ir -3.53 4.86 -6.03; N -3.74 0.75 7.62; Ir -2.14 0.92 -8.21; Si -7.51 2.38 3.29; N 5.55 -4.59 4.73; Ir -6.24 0.15 -6.01; N -5.77 2.21 6.14; Ir 1.90 -1.42 -8.39; Si 6.02 -5.43 3.28; Ir 5.98 -2.21 -6.05; N 2.82 -5.66 6.12; N 3.07 -3.17 7.63; Ir 7.36 -2.99 -3.83; Si -4.45 -0.88 7.60; Ir 4.64 -4.56 -6.04; N -8.05 3.24 1.89; Ir 6.02 -5.33 -3.85; Ir 3.26 0.96 -8.25; Si 6.37 -0.68 6.20; N 0.57 -4.63 7.62; Ir -0.79 3.35 -8.28; Ir 0.57 -3.77 -8.23; Ir 1.93 3.33 -8.29; N -3.73 3.63 7.56; Ir -3.49 -1.43 -8.37; N 0.98 -1.83 8.99; Si -4.78 2.20 7.59; N -1.42 1.81 8.95; Si 2.34 -4.80 7.57; Si -0.76 -1.57 9.10; Ir -2.15 -3.75 -8.21; Ir -7.59 4.05 -3.70; N 3.08 4.66 7.60; N -3.73 -4.22 7.63; Si 4.85 -2.99 7.62; Ir 4.60 -1.40 -8.23; Si -0.45 3.25 8.97; Ir -3.50 3.28 -8.27; Ir 3.25 -3.77 -8.19; Ir -7.65 5.58 -1.55; Ir -4.86 0.91 -8.24; N 2.78 2.10 9.00; Ir 8.75 -3.79 -1.58; Si 3.57 0.50 9.10; N -7.95 5.70 0.49; N -1.46 -3.18 9.20; N -6.21 -0.68 7.62; N -8.02 3.24 4.73; Ir -6.24 4.86 -6.00; N -3.85 -1.75 9.00; Ir -7.58 2.51 -6.00; Ir 0.52 5.63 -8.27; Si -7.54 2.37 6.18; Ir 4.67 3.34 -8.26; Si -8.70 4.86 1.76; Si -0.41 -4.59 9.09; N -1.45 4.66 8.95; N 7.77 -5.72 3.31; Ir 6.00 0.95 -8.20; Si 6.05 -5.48 6.14; Si -3.20 -3.38 9.09; Ir -2.11 5.63 -8.27; N 5.56 -4.62 7.57; Ir -0.77 1.78 -10.34; Ir 3.30 5.69 -8.21; Si -3.18 4.51 8.98; N -8.26 5.69 3.26; Ir 7.37 -4.55 -6.04; N -1.30 -0.63 10.49; Ir 0.50 -0.55 -10.56; Si 8.72 -5.77 1.85; Si -1.91 1.03 10.41; N 5.34 0.74 9.18; Si 2.05 -1.94 10.36; Ir 1.95 1.76 -10.44; N 2.99 -0.52 10.34; N 5.46 -2.16 9.05; Ir -6.22 3.31 -8.22; Ir -0.80 -2.98 -10.38; Ir -2.14 -0.78 -10.63; Ir 5.97 -3.77 -8.27; N 0.49 3.29 10.39; Ir 8.74 -5.33 -3.86; N -5.81 2.30 9.03; N 2.85 -5.70 8.96; Si 2.17 2.93 10.39; Ir 3.31 -0.51 -10.49; N -3.72 0.95 10.36; Si -8.77 4.84 4.69; Ir -4.89 5.64 -8.21; Ir -3.49 1.61 -10.44; Ir 7.35 -1.43 -8.23; Ir 1.78 -2.92 -10.64; Si 6.44 -0.67 9.12; Si -4.29 -0.77 10.37; N 3.25 -3.29 10.37; Ir 0.57 4.08 -10.58; N 7.81 -5.67 6.15; N 0.67 -4.60 10.49; Si 8.79 -5.69 4.72; Ir 4.67 1.74 -10.37; N -8.04 3.24 7.60; Ir -3.55 -3.06 -10.54; Ir -2.18 4.08 -10.57; N -3.59 3.66 10.39; Ir -5.00 -0.65 -10.48; N 2.90 4.58 10.35; Si -4.78 2.42 10.42; Ir 4.52 -2.95 -10.43; Ir 3.37 4.18 -10.44; N -8.26 5.70 6.13; Si 2.42 -4.90 10.42; Ir -8.93 4.86 -6.04; Ir 0.65 -5.33 -10.57; N -3.76 -4.31 10.49; Ir 5.97 -0.60 -10.36; N -5.98 -0.66 10.36; Si 5.05 -3.11 10.43; Ir -2.03 -5.25 -10.63; Si -7.58 2.40 9.11; Ir 3.29 -5.38 -10.32; Si 6.07 -5.54 8.98; Ir -4.88 4.04 -10.43; Ir -6.25 1.70 -10.36; Si -8.75 4.85 7.57; Ir 8.73 -3.75 -8.23; Ir -7.58 5.68 -8.38; N 5.54 -4.76 10.40; Si 8.83 -5.67 7.57; Ir 7.31 -2.96 -10.43; N 7.80 -5.65 8.95; Ir 6.00 -5.32 -10.58; Ir -7.51 4.00 -10.49; N -8.30 5.80 8.99; N -8.18 3.41 10.35; Ir 8.66 -5.33 -10.33; Si -8.92 4.94 10.36; Si 8.71 -5.67 10.42"}, "notes_on_the_results": {"doubts": ["A form that counts at the interface moves three or more of the host's atoms by over 0.6 Å in this narrow cell, so its energy may depend on the coverage. "]}, "run_times": ["relaxations with the learned potential PET-MAD, which propose the guest's sites, 3 runs (108 to 293 atoms): 138 to 2,112 s each on 16 vCPUs (AMD EPYC, Intel Xeon 6975P-C).", "r²SCAN relaxation, 3 runs (108 to 109 atoms): 135 to 470 s each on 8 vCPUs (AMD EPYC).", "r²SCAN single point, with a search for lower electronic states, in the DFT code (108 atoms): 302 s on 16 vCPUs (AMD EPYC).", "r²SCAN single point, with a search for lower electronic states, in the DFT code, 4 runs (108 to 293 atoms): 38 to 166 s each on one H200.", "PBEsol stresses of the perfect crystal, for its lattice, in the DFT code (1 atoms): 5 s on 16 vCPUs (AMD EPYC).", "PBEsol single point, with a search for lower electronic states, in the DFT code, 4 runs (108 to 293 atoms): 21 to 77 s each on one H200.", "RPBE stresses of the perfect crystal, for its lattice, in the DFT code (1 atoms): 5 s on 16 vCPUs (AMD EPYC).", "RPBE single point, with a search for lower electronic states, in the DFT code, 4 runs (108 to 293 atoms): 22 to 73 s each on one H200.", "r²SCAN relaxation, 2 runs (293 atoms): 17 to 26 s each on one H200.", "r²SCAN relaxation, 10 runs (293 to 294 atoms): 604 to 1,049 s each on 16 vCPUs (AMD EPYC 9755, Intel Xeon, Intel Xeon 6975P-C).", "r²SCAN relaxation, 6 runs (293 to 294 atoms): 20 to 47 s each on one H100.", "r²SCAN single point, with a search for lower electronic states, in the DFT code, 4 runs (294 atoms): 102 to 195 s each on one H100.", "r²SCAN single point, with a search for lower electronic states, in the DFT code, 5 runs (293 to 294 atoms): 1,976 to 4,563 s each on 32 vCPUs (AMD EPYC 9755, Intel Xeon).", "PBEsol single point, with a search for lower electronic states, in the DFT code, 4 runs (294 atoms): 55 to 86 s each on one H100.", "RPBE single point, with a search for lower electronic states, in the DFT code, 4 runs (294 atoms): 53 to 86 s each on one H100.", "r²SCAN relaxation, 2 runs (294 atoms): 506 to 733 s each on 32 vCPUs (Intel Xeon)."]}